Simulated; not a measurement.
{"formula": "V3Ni2Pd2As4", "space_group": "Pm", "property": "electric field gradients and quadrupole couplings", "method": {"name": "r²SCAN", "program": "our DFT code", "known_error": "In our tests on 74 crystals, none a known magnet or with a U, 83 quadrupole couplings lay typically 10% from the measured ones, but small ones can be far off, and in four salts with nearly degenerate d orbitals Fe's Mössbauer splittings were mostly 1.6 to 3 times too large."}, "notes": ["The gradients are for atoms at rest. Vzz is the tensor's principal value of largest size. A coupling is the size of eQVzz/h, for the isotope's tabulated quadrupole moment Q (Stone, IAEA, INDC(NDS)-0833, 2021). A site's number counts its element's sites in the structure's order.", "The gradients are those of the magnetic state, whose order, uneven filling of the orbitals or slight distortion can give a site a gradient or an asymmetry that the structure's symmetry forbids. Where it makes a site's atoms differ, the largest is given. An NQR line leaves out the hyperfine field of that order, which would split it.", "The remaining notes are on the crystal's structure and ground state.", "r²SCAN can give a metal moments that are too large, or that the real one lacks, and can choose the wrong order."], "caution": "Some of these results are doubtful; see the notes after them.", "structure": {"cell": {"a": 6.172, "b": 3.789, "c": 7.154, "beta": 90.04}, "sites": [["V", "1a", 0, 0, 0], ["V", "1a", 0.4942, 0, 0.1351], ["V", "1b", 0.562, 0.5, 0.5097], ["Ni", "1a", 0.4025, 0, 0.7695], ["Ni", "1b", 0.6526, 0.5, 0.88], ["Pd", "1a", 0.8831, 0, 0.3904], ["Pd", "1b", 0.1894, 0.5, 0.2535], ["As", "1a", 0.2851, 0, 0.4634], ["As", "1a", 0.7826, 0, 0.716], ["As", "1b", 0.2656, 0.5, 0.9133], ["As", "1b", 0.7729, 0.5, 0.1835]], "relaxed_in": "r²SCAN", "starting_structure": "a calculated one from the Open Quantum Materials Database"}, "values": {"sites": {"V1": {"Vzz_1e21_V_per_m2": -1.9, "asymmetry": 0.04, "isotope": "51V", "quadrupole_coupling_size_MHz": 2.39, "highest_NQR_line_MHz": 0.512}, "V2": {"Vzz_1e21_V_per_m2": 2.41, "asymmetry": 0.5, "isotope": "51V", "quadrupole_coupling_size_MHz": 3.03, "highest_NQR_line_MHz": 0.634}, "V3": {"Vzz_1e21_V_per_m2": 1.33, "asymmetry": 0.97, "isotope": "51V", "quadrupole_coupling_size_MHz": 1.67, "highest_NQR_line_MHz": 0.322}, "Ni1": {"Vzz_1e21_V_per_m2": -1.8, "asymmetry": 0.68, "isotope": "61Ni", "quadrupole_coupling_size_MHz": 7.04, "highest_NQR_line_MHz": 3.78}, "Ni2": {"Vzz_1e21_V_per_m2": 1.65, "asymmetry": 0.34, "isotope": "61Ni", "quadrupole_coupling_size_MHz": 6.47, "highest_NQR_line_MHz": 3.3}, "Pd1": {"Vzz_1e21_V_per_m2": null}, "Pd2": {"Vzz_1e21_V_per_m2": null}, "As1": {"Vzz_1e21_V_per_m2": 4.7, "asymmetry": 0.06, "Vzz_axis": "at 72° to its shortest bond (to Ni)", "isotope": "75As", "quadrupole_coupling_size_MHz": 35.3, "highest_NQR_line_MHz": 17.7}, "As2": {"Vzz_1e21_V_per_m2": -10.9, "asymmetry": 0.39, "Vzz_axis": "towards a neighbouring V", "isotope": "75As", "quadrupole_coupling_size_MHz": 81.7, "highest_NQR_line_MHz": 41.9}, "As3": {"Vzz_1e21_V_per_m2": 9.17, "asymmetry": 0.49, "Vzz_axis": "at 67° to its shortest bond (to Ni)", "isotope": "75As", "quadrupole_coupling_size_MHz": 68.9, "highest_NQR_line_MHz": 35.8}, "As4": {"Vzz_1e21_V_per_m2": 3.19, "asymmetry": 0.26, "Vzz_axis": "at 53° to its shortest bond (to Ni)", "isotope": "75As", "quadrupole_coupling_size_MHz": 24.0, "highest_NQR_line_MHz": 12.1}}}, "ground_state": {"method": "r²SCAN", "program": "our DFT code", "energy_above_hull_meV_per_atom": 46, "magnetic_order": "ferrimagnetic", "kind_of_order_is_decided_in_this_method": false}, "notes_on_the_results": {"notes": ["In 10²¹ V/m², Vzz comes out as −3.77 (asymmetry 0.23) at Pd1 and +1.39 (asymmetry 0.00) at Pd2. That isn't given as a value, since it's what is left of large parts that cancel, on which our codes have disagreed.", "By Löwdin's projections, As1's p orbital along the axis of Vzz holds 1.24 electrons, and the two across it 1.30 each on average; As2's p orbital along the axis of Vzz holds 1.35 electrons, and the two across it 1.25 each on average; As3's p orbital along the axis of Vzz holds 1.23 electrons, and the two across it 1.32 each on average. These counts move charge from anions to cations, so they compare only between sites with like neighbours, and to about 0.03 electron. In our tests an imbalance of under 0.2 electron followed the gradient poorly.", "The gradient at Ni1 and Ni2 is less sure than the known error says. In our repeats of gradients over 0.3 × 10²¹ V/m² that passed our other checks, our DFT code's and VASP's sizes differed by over a quarter at 17 of 48 sites of Ni and 12 of 44 of Ir, against 4% of all others.", "At V1, V2, V3, Ni1 and Ni2, a coarser mesh of k-points may change the gradient by up to a quarter, or by 0.04 × 10²¹ V/m² where it is small.", "Where the asymmetry is near 1, Vzz's sign and axis say little.", "The remaining notes are on the crystal's structure and ground state.", "The magnetic order is undecided, since the lowest states are too close to rank with confidence."]}, "run_times": {"this_property": ["Our DFT code, r²SCAN single point with electric field gradients, 2 runs (11 atoms, spin-polarised): 1.8 min (512 k-points) and 3.5 min (1,120 k-points) on 16 vCPUs (AMD EPYC).", "Our DFT code, r²SCAN single point (11 atoms, 512 k-points, spin-polarised): 2.4 min on 16 vCPUs (AMD EPYC).", "Together these used 2.1 vCPU-hours."]}}